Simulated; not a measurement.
{"formula": "CrTi4Te8", "space_group": "C2/m", "property": "electric field gradients and quadrupole couplings", "method": {"name": "r²SCAN+rVV10", "program": "dft", "known_error": "In our tests on 74 crystals, none a known magnet or with a U, 83 quadrupole couplings lay typically 10% from the measured ones, but small ones can be far off, and in four salts with nearly degenerate d orbitals Fe's Mössbauer splittings were mostly 1.6 to 3 times too large."}, "notes": ["The gradients are for atoms at rest. Vzz is the tensor's principal value of largest size. A coupling is the size of eQVzz/h, for the isotope's tabulated quadrupole moment Q (Stone, IAEA, INDC(NDS)-0833, 2021). A site's number counts its element's sites in the structure's order.", "Spin–orbit coupling is left out, which can move the gradients at and beside Te. In our tests it moved some heavy elements' by next to nothing, and Bi's in Bi₂Se₃ by over half.", "The gradients are those of the magnetic state, whose order, uneven filling of the orbitals or slight distortion can give a site a gradient or an asymmetry that the structure's symmetry forbids. Where it makes a site's atoms differ, the largest is given. An NQR line leaves out the hyperfine field of that order, which would split it.", "The remaining notes are on the crystal's structure and ground state.", "r²SCAN+rVV10 can give a metal moments that are too large, or that the real one lacks, and can choose the wrong order."], "caution": "Some of these results are doubtful; see the notes after them.", "values": {"sites": {"Cr": {"Vzz_1e21_V_per_m2": 0.66, "asymmetry": 0.14, "isotope": "53Cr", "quadrupole_coupling_size_MHz": 2.4, "highest_NQR_line_MHz": 1.2}, "Ti1": {"Vzz_1e21_V_per_m2": 3.16, "asymmetry": 0.6, "Vzz_axis": "at 81° to its shortest bond (to Te)", "isotope": "49Ti", "quadrupole_coupling_size_MHz": 18.9, "highest_NQR_line_MHz": 3.89}, "Ti2": {"Vzz_1e21_V_per_m2": 2.13, "asymmetry": 0.82, "Vzz_axis": "along b", "isotope": "49Ti", "quadrupole_coupling_size_MHz": 12.7, "highest_NQR_line_MHz": 2.52}, "Te1": {"Vzz_1e21_V_per_m2": 11.0, "asymmetry": 0.04}, "Te2": {"Vzz_1e21_V_per_m2": 4.56, "asymmetry": 0.85}, "Te3": {"Vzz_1e21_V_per_m2": 7.83, "asymmetry": 0.26}}}, "structure": {"cell": {"a": 12.963, "b": 7.796, "c": 9.203, "beta": 133.52}, "sites": [["Cr", "2a", 0, 0, 0], ["Ti", "4h", 0, 0.2816, 0.5], ["Ti", "4i", 0.2589, 0, 0.0111], ["Te", "4i", 0.0318, 0, 0.3338], ["Te", "4i", 0.449, 0, 0.6748], ["Te", "8j", 0.2077, 0.25, 0.1735]], "relaxed_in": "r²SCAN+rVV10", "starting_structure": "a calculated one from the Materials Project"}, "ground_state": {"method": "r²SCAN+rVV10", "program": "dft", "energy_above_hull_meV_per_atom": 4, "magnetic_order": "ferromagnetic", "kind_of_order_is_decided_in_this_method": false}, "notes_on_the_results": {"notes": ["At Cr, Te1, Te2 and Te3, a coarser mesh of k-points may change the gradient by up to a quarter, or by 0.04 × 10²¹ V/m² where it is small.", "Where the asymmetry is near 1, Vzz's sign and axis say little.", "The remaining notes are on the crystal's structure and ground state.", "The magnetic order is undecided, since the lowest states are too close to rank with confidence."]}, "run_times": {"this_property": ["r²SCAN+rVV10 single point with electric field gradients, 2 runs (13 atoms, spin-polarised): 71 s (256 k-points) and 2.6 min (576 k-points) on 16 vCPUs (AMD EPYC)."]}}